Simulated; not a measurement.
{"formula": "NaO2", "space_group": "Pnnm", "property": "lattice thermal conductivity", "of": {"temperature_K": 600}, "method": {"name": "the phonons' Boltzmann equation by relaxation times, with three-phonon and isotope scattering but none by spins, and wave-like tunnelling between branches, on forces from r²SCAN", "program": "The DFT code and phono3py 4.13, with our own scripts for the force constants", "known_error": "In our tests near 300 K, some in PBEsol, crystals that were too anharmonic for this method or had imaginary modes came out at 0.3 to 4 times the measured value."}, "notes": ["Wavevectors q are in the reciprocal axes of the conventional cell.", "The remaining notes are on the crystal's structure and ground state.", "Where the moments lie on non-metals, the gap in r²SCAN can be far narrower than a hybrid functional's.", "r²SCAN can choose the wrong magnetic order, or give one to a crystal that really has none."], "caution": "Some of these results are doubtful; see the notes after them.", "structure": {"cell": {"a": 4.344, "b": 5.534, "c": 3.285}, "sites": [["Na", "2a", 0, 0, 0], ["O", "4g", 0.1119, 0.4177, 0]], "relaxed_in": "r²SCAN", "starting_structure": "a measured one from the Crystallography Open Database"}, "values": {"conductivity_W_per_m_K": null}, "ground_state": {"method": "r²SCAN", "program": "dft", "energy_above_hull_meV_per_atom": 0, "magnetic_order": "antiferromagnetic"}, "notes_on_the_results": {"notes": ["The conductivity isn't settled, since the fitted force constants give imaginary phonons, among them a long sound wave of 4i cm⁻¹ at q = (0, 0, 1/13) (in the Brillouin zone of Pnnm), moving the atoms mostly along b, with 58% of its kinetic energy on O and 42% on Na, which may be the fit's error or a real instability.", "With the imaginary modes simply left out, phono3py gives 2.1 W/(m K) at 600 K, as a mean over directions, with principal values from 1.9 to 2.5. That is by relaxation times and tunnelling, and without four-phonon scattering. It may be far off, and counts as no value. In our test in DFT, five real crystals with modes of up to 110i cm⁻¹ came out at 0.3 to 1.9 times their measured conductivities.", "The forces are those of the antiferromagnetic state that was calculated, at 0 K. Its spins then have less symmetry than the crystal, so the fit averages the force constants over their domains, and misses the harmonic forces by 2.7%. Heat that the spins carry is left out, and so is their scattering of phonons. That scattering would lower the lattice's part, above all where the spins are disordered. In our test at 300 K, MnF₂, MnO and MnTe, and NiO and Fe₂O₃ with a U, came out at 0.7 to 1.4 times their measured conductivities, but Cr₂O₃ at 3.4 times.", "A separate calculation of its harmonic spectrum, by frozen waves, found no imaginary mode at its own wavevectors."]}, "run_times": {"this_property": ["Drawing of randomly displaced supercells: 1 s on 4 vCPUs (AMD EPYC).", "r²SCAN single point, 80 runs (spin-polarised): from 14 s (36 atoms, 9 k-points) to 1.9 min (60 atoms, 18 k-points) on 16 vCPUs (AMD EPYC), summing to 58 min.", "PBEsol single point (12 atoms, 60 k-points, spin-polarised): 9 s on 4 vCPUs (AMD EPYC).", "PBEsol relaxation, 2 runs (12 atoms, spin-polarised): 7 s (240 k-points, 2 steps) and 13 s (126 k-points, 8 steps) on 16 vCPUs (AMD EPYC).", "PBEsol single point with band energies, 2 runs (12 atoms, 240 k-points, spin-polarised): 8 s (bands at 40 k-points) and 15 s (bands at 226 k-points) on 16 vCPUs (AMD EPYC).", "phono3py, harmonic phonons, after a fit of force constants to given forces (6 atoms, 1,989 q-points): 10 s on 16 vCPUs (Intel Xeon).", "phono3py, phonon Boltzmann transport by relaxation times with three-phonon scattering, after a fit of force constants to given forces (6 atoms, 1,989 q-points): 2.1 min on 16 vCPUs (Intel Xeon).", "Together these used 16 vCPU-hours."]}}